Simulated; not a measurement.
{"formula": "W2SeS3", "space_group": "Pm", "property": "vacancy", "of": {"defect": "W vacancy", "site": ["W", "1b", 0.4943, 0.5, 0.9994], "charge": 0}, "method": {"name": "r²SCAN+rVV10 supercell, relaxed in a fixed cell", "program": "dft", "known_error": "In 25 pure metals the vacancy's energy was 0.3 eV from the measured one on average and up to 1.1 eV off, and five vacancies other than O's in compounds with a gap were 0.2 to 1.1 eV too low; no alloy or metallic compound was checked, and of magnetic compounds only two oxides, whose O vacancies were 0.3 and 0.9 eV too high."}, "notes": ["It is in a supercell of 72 atoms that repeats every 11.7 Å.", "In the compound the chemical potential of W is at most its element's, and wherever it is lower, the vacancy costs less by as much.", "A hybrid might put the form with bonded anions lowest, since a functional without exact exchange favours holes that are spread out. HSE with 34.5% exact exchange and spin–orbit coupling puts the Te–Te pair of CdTe's Cd vacancy 0.52 eV under the tetrahedral form (Kavanagh et al., arXiv:2103.00984).", "Only the neutral defect was calculated, though in a crystal with a gap a charged one may cost less.", "An element's sites are numbered in the order in which the structure lists them.", "The values leave out spin–orbit coupling.", "The remaining notes are on the crystal's structure and ground state.", "The gap in r²SCAN+rVV10 is typically 20 to 30% too narrow, by our tests.", "With spin–orbit coupling a gap in r²SCAN+rVV10 is usually too narrow, so it needn't be nearer the real one than the gap without."], "caution": "The crystal's structure or ground state is in some doubt; see the notes after the results.", "structure": {"cell": {"a": 5.544, "b": 3.204, "c": 7.343, "beta": 120.31}, "sites": [["W", "1a", 0, 0, 0], ["W", "1b", 0.4943, 0.5, 0.9994], ["Se", "1a", 0.8442, 0, 0.2696], ["S", "1a", 0.5032, 0, 0.758], ["S", "1b", -0.0016, 0.5, 0.7539], ["S", "1b", 0.3274, 0.5, 0.2443]], "relaxed_in": "r²SCAN+rVV10", "starting_structure": "a calculated one from the Open Quantum Materials Database"}, "values": {"formation_energy_with_its_atom_put_in_its_element_eV": 6.37, "the_same_with_no_atom_moved_eV": 6.65, "element_as": "bcc W (space group Im-3m)", "change_of_net_moment_muB": 0.0}, "ground_state": {"method": "r²SCAN+rVV10", "program": "dft", "energy_above_hull_meV_per_atom": 3, "magnetic_order": "none"}, "notes_on_the_results": {"notes": ["Of the sites that DFT relaxed, the cheapest is W2.", "Relaxing moves the nearest atoms: 4 S by between 0.02 Å inwards and 0.11 Å outwards; 2 Se by 0.11 Å inwards.", "The crystal's gap in r²SCAN+rVV10 is 1.12 eV, and the vacancy leaves 2.0 empty states in it, about 0.5 eV above the valence band, and 4.0 empty states about 0.1 eV above the valence band.", "A learned potential (PET-OMat) gave DFT its first guesses, and found no other low minimum by pushing the atoms around this vacancy. 12 further starting structures for DFT had a new bond or two between the vacancy's anions. Those gave no clearly lower form. Also relaxed: W1 from its first guess, 0.02 eV higher (its largest move is S's 0.13 Å); W1 from a starting structure with bonded anions, 0.61 eV higher (its largest move is S's 1.64 Å and its shortest new contact is S–S at 2.05 Å); W2 from a starting structure with bonded anions, 0.64 eV higher (its largest move is S's 1.45 Å and its shortest new contact is S–Se at 2.22 Å); W1 from a starting structure with bonded anions, 0.74 eV higher.", "The remaining notes are on the crystal's structure and ground state.", "The crystal's relaxation moved far from the starting structure."]}, "run_times": {"this_property": ["The learned potential PET-OMat, relaxations of a supercell with a vacancy (71 atoms, 2 defect positions): 58 s on 16 vCPUs (AMD EPYC).", "r²SCAN+rVV10 relaxation in a fixed cell, 15 runs (4 k-points): from 29 s (72 atoms, 5 steps) to 96 s (71 atoms, 16 steps) on 16 vCPUs (AMD EPYC), summing to 15 min.", "r²SCAN+rVV10 single point, 32 runs (71 atoms): from 22 s (4 k-points) to 74 s (4 k-points, spin-polarised) on 16 vCPUs, summing to 23 min.", "r²SCAN+rVV10 single point, 2 runs (6 atoms): 4 s (48 k-points) and 8 s (192 k-points) on 4 vCPUs (AMD EPYC).", "Together these used 10 vCPU-hours.", "Its runs, timed or not, include those on the perfect crystal, but not any shared ones behind its element's energy."]}}